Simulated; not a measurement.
{"formula": "Mg5ZnN4", "space_group": "Pmmn", "property": "band gap under pressure", "method": {"name": "r²SCAN, from cells of slightly less and more volume with the shape and atoms relaxed, at 0 K", "program": "dft", "known_error": "In our tests of r²SCAN on nine mostly stiff crystals without moments, the gap's dE/d ln V was on average 1.0 eV from the measured one and its dE/dP 7 meV per GPa, though a soft crystal's error per GPa can be many times that."}, "notes": ["The remaining notes are on the crystal's structure and ground state.", "The gap in r²SCAN is typically 20 to 30% too narrow, by our tests."], "values": {"gap_slope_with_pressure_meV_per_GPa": 34.9, "gap_slope_with_log_volume_eV": -4.27, "least_direct_gap_slope_with_log_volume_eV": -4.67, "hydrostatic_bulk_modulus_GPa": 122}, "structure": {"origin_choice": 2, "cell": {"a": 6.704, "b": 7.053, "c": 5.134}, "sites": [["Mg", "2a", 0.25, 0.25, 0.2218], ["Mg", "8g", 0.0025, 0.0497, 0.7488], ["Zn", "2b", 0.25, 0.75, 0.7751], ["N", "4e", 0.25, 0.0013, 0.0022], ["N", "4f", 0.0007, 0.25, 0.4514]], "relaxed_in": "r²SCAN", "starting_structure": "a calculated one from the Alexandria database"}, "ground_state": {"method": "r²SCAN", "program": "dft", "energy_above_hull_meV_per_atom": 98, "band_gap_eV": 1.42, "magnetic_order": "none"}, "notes_on_the_results": {"notes": ["With 2% less and more volume (steps of 0.02 in ln V), and the shape and atoms relaxed, the pressure changes by +2.55 and −2.34 GPa, which is a bulk modulus of 122 GPa. Each 1% of volume changes a by 0.33%, b by 0.39% and c by 0.29%.", "The r²SCAN gap changes by +87 meV when squeezed and by −84 meV when stretched, so dE/d ln V is −4.27 eV and dE/dP is 34.9 meV per GPa.", "The least direct gap changes by +95 meV when squeezed and by −92 meV when stretched, so its dE/d ln V is −4.67 eV and its dE/dP is 38.2 meV per GPa."]}, "run_times": {"this_property": ["r²SCAN relaxation in a fixed cell, 6 runs (20 atoms, 160 k-points): from 12 s (2 steps) to 24 s (4 steps) on 16 vCPUs (AMD EPYC), summing to 1.7 min.", "r²SCAN single point with band energies, 3 runs (20 atoms, 48 k-points, bands at 48 k-points): 9 to 11 s each on 16 vCPUs (AMD EPYC), summing to 29 s.", "Together these used 35 vCPU-minutes."]}}